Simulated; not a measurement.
{"series": "A free film of TiO2, 6 layers of cations thick, with 4 in each, at its crystal's own lattice, doped with 1 × (1 Hf for Ti) in the cell", "what_changes": "the phase and its face", "about": "These values are gathered from the members' own records, and the series may have further members that aren't given here. A pair of members is compared in the methods that have both. The methods disagree on it if two put it in opposite orders, each by more than any stated margin, and it's otherwise too close to tell if one is within that margin. Signs are counted likewise. A percentage is null where the mean size is within the margin. Agreement between methods doesn't show that they're right.", "quantities": [{"quantity": "the segregation energy from the middle to the top layer, in eV for each atom of the first-named dopant", "methods_and_checks": ["Single points, in VASP unless another code is named, on r²SCAN+rVV10 structures that the learned potential PET-MAD searched, at 0 K with static nuclei. One-shot HSE06 is HSE06's energy and levels on r²SCAN+rVV10's orbitals, without self-consistency. Each member is in the lowest form that was found to keep its phase and its dopants' depth, and their sites in those needn't be alike. r²SCAN+rVV10's segregation energies, against 4 estimated from annealed surfaces (Y in ZrO2 and Al2O3, Ca in MgO and Mg in Al2O3): 143% off on average (our mark is 50%), and 3 are too large in size; 4 of 4 have the right sign. This missed our marks. Their trends across dopants, and the solution energies, are unchecked. A search with twice the effort, from another seed, found a lower form, by over 0.05 eV a cell, in 3 of 35 of the dopants' depths that keep their phase. The largest gain was 1.05 eV a cell, or 70% of their mean solution energy."], "members": [{"member": "anatase (I4₁/amd), (101)", "r²SCAN+rVV10": -0.052, "r²SCAN": -0.056, "PBEsol": -0.06, "LDA": -0.082, "one-shot HSE06": -0.082}, {"member": "rutile (P4₂/mnm), (110)", "r²SCAN+rVV10": 0.112, "r²SCAN": 0.101, "PBEsol": 0.1, "LDA": 0.109, "one-shot HSE06": 0.099}], "agreement": {"margin": 0.03, "all methods": {"on_each_member's_sign": {"agree": 2, "disagree": 0}, "on_each_pair's_order": {"agree": 1, "disagree": 0}}, "r²SCAN against r²SCAN+rVV10": {"on_each_member's_sign": {"agree": 2, "disagree": 0}, "on_each_pair's_order": {"agree": 1, "disagree": 0}, "mean_difference": -0.0075, "mean_absolute_difference_as_percent_of_the_mean_size": 9.1, "mean_absolute_difference_in_changes_between_members_as_percent_of_their_mean_size": 4.3}, "PBEsol against r²SCAN+rVV10": {"on_each_member's_sign": {"agree": 2, "disagree": 0}, "on_each_pair's_order": {"agree": 1, "disagree": 0}, "mean_difference": -0.01, "mean_absolute_difference_as_percent_of_the_mean_size": 12.2, "mean_absolute_difference_in_changes_between_members_as_percent_of_their_mean_size": 2.4}, "LDA against r²SCAN+rVV10": {"on_each_member's_sign": {"agree": 2, "disagree": 0}, "on_each_pair's_order": {"agree": 1, "disagree": 0}, "mean_difference": -0.0165, "mean_absolute_difference_as_percent_of_the_mean_size": 20.1, "mean_absolute_difference_in_changes_between_members_as_percent_of_their_mean_size": 16.5}, "one-shot HSE06 against r²SCAN+rVV10": {"on_each_member's_sign": {"agree": 2, "disagree": 0}, "on_each_pair's_order": {"agree": 1, "disagree": 0}, "mean_difference": -0.0215, "mean_absolute_difference_as_percent_of_the_mean_size": 26.2, "mean_absolute_difference_in_changes_between_members_as_percent_of_their_mean_size": 10.4}}}, {"quantity": "the segregation energy from the middle to the second layer, in eV for each atom of the first-named dopant", "methods_and_checks": ["Single points, in VASP unless another code is named, on r²SCAN+rVV10 structures that the learned potential PET-MAD searched, at 0 K with static nuclei. One-shot HSE06 is HSE06's energy and levels on r²SCAN+rVV10's orbitals, without self-consistency. Each member is in the lowest form that was found to keep its phase and its dopants' depth, and their sites in those needn't be alike. r²SCAN+rVV10's segregation energies, against 4 estimated from annealed surfaces (Y in ZrO2 and Al2O3, Ca in MgO and Mg in Al2O3): 143% off on average (our mark is 50%), and 3 are too large in size; 4 of 4 have the right sign. This missed our marks. Their trends across dopants, and the solution energies, are unchecked. A search with twice the effort, from another seed, found a lower form, by over 0.05 eV a cell, in 3 of 35 of the dopants' depths that keep their phase. The largest gain was 1.05 eV a cell, or 70% of their mean solution energy."], "members": [{"member": "anatase (I4₁/amd), (101)", "r²SCAN+rVV10": -0.043, "r²SCAN": -0.043, "PBEsol": -0.042, "LDA": -0.046, "one-shot HSE06": -0.048}, {"member": "rutile (P4₂/mnm), (110)", "r²SCAN+rVV10": -0.039, "r²SCAN": -0.042, "PBEsol": -0.036, "LDA": -0.027, "one-shot HSE06": -0.042}], "agreement": {"margin": 0.03, "all methods": {"on_each_member's_sign": {"agree": 1, "disagree": 0, "too_close_to_tell": 1}, "on_each_pair's_order": {"agree": 0, "disagree": 0, "too_close_to_tell": 1}}, "r²SCAN against r²SCAN+rVV10": {"on_each_member's_sign": {"agree": 2, "disagree": 0}, "on_each_pair's_order": {"agree": 0, "disagree": 0, "too_close_to_tell": 1}, "mean_difference": -0.0015, "mean_absolute_difference_as_percent_of_the_mean_size": 3.7, "mean_absolute_difference_in_changes_between_members_as_percent_of_their_mean_size": null}, "PBEsol against r²SCAN+rVV10": {"on_each_member's_sign": {"agree": 2, "disagree": 0}, "on_each_pair's_order": {"agree": 0, "disagree": 0, "too_close_to_tell": 1}, "mean_difference": 0.002, "mean_absolute_difference_as_percent_of_the_mean_size": 4.9, "mean_absolute_difference_in_changes_between_members_as_percent_of_their_mean_size": null}, "LDA against r²SCAN+rVV10": {"on_each_member's_sign": {"agree": 1, "disagree": 0, "too_close_to_tell": 1}, "on_each_pair's_order": {"agree": 0, "disagree": 0, "too_close_to_tell": 1}, "mean_difference": 0.0045, "mean_absolute_difference_as_percent_of_the_mean_size": 18.3, "mean_absolute_difference_in_changes_between_members_as_percent_of_their_mean_size": null}, "one-shot HSE06 against r²SCAN+rVV10": {"on_each_member's_sign": {"agree": 2, "disagree": 0}, "on_each_pair's_order": {"agree": 0, "disagree": 0, "too_close_to_tell": 1}, "mean_difference": -0.004, "mean_absolute_difference_as_percent_of_the_mean_size": 9.8, "mean_absolute_difference_in_changes_between_members_as_percent_of_their_mean_size": null}}}, {"quantity": "the segregation energy from the second to the top layer, in eV for each atom of the first-named dopant", "methods_and_checks": ["Single points, in VASP unless another code is named, on r²SCAN+rVV10 structures that the learned potential PET-MAD searched, at 0 K with static nuclei. One-shot HSE06 is HSE06's energy and levels on r²SCAN+rVV10's orbitals, without self-consistency. Each member is in the lowest form that was found to keep its phase and its dopants' depth, and their sites in those needn't be alike. r²SCAN+rVV10's segregation energies, against 4 estimated from annealed surfaces (Y in ZrO2 and Al2O3, Ca in MgO and Mg in Al2O3): 143% off on average (our mark is 50%), and 3 are too large in size; 4 of 4 have the right sign. This missed our marks. Their trends across dopants, and the solution energies, are unchecked. A search with twice the effort, from another seed, found a lower form, by over 0.05 eV a cell, in 3 of 35 of the dopants' depths that keep their phase. The largest gain was 1.05 eV a cell, or 70% of their mean solution energy."], "members": [{"member": "anatase (I4₁/amd), (101)", "r²SCAN+rVV10": -0.009, "r²SCAN": -0.013, "PBEsol": -0.018, "LDA": -0.036, "one-shot HSE06": -0.033}, {"member": "rutile (P4₂/mnm), (110)", "r²SCAN+rVV10": 0.151, "r²SCAN": 0.143, "PBEsol": 0.136, "LDA": 0.136, "one-shot HSE06": 0.141}], "agreement": {"margin": 0.03, "all methods": {"on_each_member's_sign": {"agree": 1, "disagree": 0, "too_close_to_tell": 1}, "on_each_pair's_order": {"agree": 1, "disagree": 0}}, "r²SCAN against r²SCAN+rVV10": {"on_each_member's_sign": {"agree": 1, "disagree": 0, "too_close_to_tell": 1}, "on_each_pair's_order": {"agree": 1, "disagree": 0}, "mean_difference": -0.006, "mean_absolute_difference_as_percent_of_the_mean_size": 7.5, "mean_absolute_difference_in_changes_between_members_as_percent_of_their_mean_size": 2.5}, "PBEsol against r²SCAN+rVV10": {"on_each_member's_sign": {"agree": 1, "disagree": 0, "too_close_to_tell": 1}, "on_each_pair's_order": {"agree": 1, "disagree": 0}, "mean_difference": -0.012, "mean_absolute_difference_as_percent_of_the_mean_size": 15.0, "mean_absolute_difference_in_changes_between_members_as_percent_of_their_mean_size": 3.7}, "LDA against r²SCAN+rVV10": {"on_each_member's_sign": {"agree": 1, "disagree": 0, "too_close_to_tell": 1}, "on_each_pair's_order": {"agree": 1, "disagree": 0}, "mean_difference": -0.021, "mean_absolute_difference_as_percent_of_the_mean_size": 26.2, "mean_absolute_difference_in_changes_between_members_as_percent_of_their_mean_size": 7.5}, "one-shot HSE06 against r²SCAN+rVV10": {"on_each_member's_sign": {"agree": 1, "disagree": 0, "too_close_to_tell": 1}, "on_each_pair's_order": {"agree": 1, "disagree": 0}, "mean_difference": -0.017, "mean_absolute_difference_as_percent_of_the_mean_size": 21.3, "mean_absolute_difference_in_changes_between_members_as_percent_of_their_mean_size": 8.7}}}, {"quantity": "the solution energy in the middle, against the dopants' and the host's own compounds, in eV for each atom of the first-named dopant", "methods_and_checks": ["Single points, in VASP unless another code is named, on r²SCAN+rVV10 structures that the learned potential PET-MAD searched, at 0 K with static nuclei. One-shot HSE06 is HSE06's energy and levels on r²SCAN+rVV10's orbitals, without self-consistency. Each member is in the lowest form that was found to keep its phase and its dopants' depth, and their sites in those needn't be alike. r²SCAN+rVV10's segregation energies, against 4 estimated from annealed surfaces (Y in ZrO2 and Al2O3, Ca in MgO and Mg in Al2O3): 143% off on average (our mark is 50%), and 3 are too large in size; 4 of 4 have the right sign. This missed our marks. Their trends across dopants, and the solution energies, are unchecked. A search with twice the effort, from another seed, found a lower form, by over 0.05 eV a cell, in 3 of 35 of the dopants' depths that keep their phase. The largest gain was 1.05 eV a cell, or 70% of their mean solution energy."], "members": [{"member": "anatase (I4₁/amd), (101)", "r²SCAN+rVV10": 0.538, "r²SCAN": 0.51, "PBEsol": 0.522, "LDA": 0.519, "one-shot HSE06": 0.462}, {"member": "rutile (P4₂/mnm), (110)", "r²SCAN+rVV10": 0.586, "r²SCAN": 0.571, "PBEsol": 0.556, "LDA": 0.514, "one-shot HSE06": 0.504}], "agreement": {"margin": 0.03, "all methods": {"on_each_member's_sign": {"agree": 2, "disagree": 0}, "on_each_pair's_order": {"agree": 0, "disagree": 0, "too_close_to_tell": 1}}, "r²SCAN against r²SCAN+rVV10": {"on_each_member's_sign": {"agree": 2, "disagree": 0}, "on_each_pair's_order": {"agree": 1, "disagree": 0}, "mean_difference": -0.0215, "mean_absolute_difference_as_percent_of_the_mean_size": 3.8, "mean_absolute_difference_in_changes_between_members_as_percent_of_their_mean_size": 27.1}, "PBEsol against r²SCAN+rVV10": {"on_each_member's_sign": {"agree": 2, "disagree": 0}, "on_each_pair's_order": {"agree": 1, "disagree": 0}, "mean_difference": -0.023, "mean_absolute_difference_as_percent_of_the_mean_size": 4.1, "mean_absolute_difference_in_changes_between_members_as_percent_of_their_mean_size": 29.2}, "LDA against r²SCAN+rVV10": {"on_each_member's_sign": {"agree": 2, "disagree": 0}, "on_each_pair's_order": {"agree": 0, "disagree": 0, "too_close_to_tell": 1}, "mean_difference": -0.0455, "mean_absolute_difference_as_percent_of_the_mean_size": 8.1, "mean_absolute_difference_in_changes_between_members_as_percent_of_their_mean_size": 110.4}, "one-shot HSE06 against r²SCAN+rVV10": {"on_each_member's_sign": {"agree": 2, "disagree": 0}, "on_each_pair's_order": {"agree": 1, "disagree": 0}, "mean_difference": -0.079, "mean_absolute_difference_as_percent_of_the_mean_size": 14.1, "mean_absolute_difference_in_changes_between_members_as_percent_of_their_mean_size": 12.5}}}, {"quantity": "the solution energy in the top layer, against the dopants' and the host's own compounds, in eV for each atom of the first-named dopant", "methods_and_checks": ["Single points, in VASP unless another code is named, on r²SCAN+rVV10 structures that the learned potential PET-MAD searched, at 0 K with static nuclei. One-shot HSE06 is HSE06's energy and levels on r²SCAN+rVV10's orbitals, without self-consistency. Each member is in the lowest form that was found to keep its phase and its dopants' depth, and their sites in those needn't be alike. r²SCAN+rVV10's segregation energies, against 4 estimated from annealed surfaces (Y in ZrO2 and Al2O3, Ca in MgO and Mg in Al2O3): 143% off on average (our mark is 50%), and 3 are too large in size; 4 of 4 have the right sign. This missed our marks. Their trends across dopants, and the solution energies, are unchecked. A search with twice the effort, from another seed, found a lower form, by over 0.05 eV a cell, in 3 of 35 of the dopants' depths that keep their phase. The largest gain was 1.05 eV a cell, or 70% of their mean solution energy."], "members": [{"member": "anatase (I4₁/amd), (101)", "r²SCAN+rVV10": 0.486, "r²SCAN": 0.455, "PBEsol": 0.462, "LDA": 0.437, "one-shot HSE06": 0.38}, {"member": "rutile (P4₂/mnm), (110)", "r²SCAN+rVV10": 0.698, "r²SCAN": 0.672, "PBEsol": 0.656, "LDA": 0.623, "one-shot HSE06": 0.603}], "agreement": {"margin": 0.03, "all methods": {"on_each_member's_sign": {"agree": 2, "disagree": 0}, "on_each_pair's_order": {"agree": 1, "disagree": 0}}, "r²SCAN against r²SCAN+rVV10": {"on_each_member's_sign": {"agree": 2, "disagree": 0}, "on_each_pair's_order": {"agree": 1, "disagree": 0}, "mean_difference": -0.0285, "mean_absolute_difference_as_percent_of_the_mean_size": 4.8, "mean_absolute_difference_in_changes_between_members_as_percent_of_their_mean_size": 2.4}, "PBEsol against r²SCAN+rVV10": {"on_each_member's_sign": {"agree": 2, "disagree": 0}, "on_each_pair's_order": {"agree": 1, "disagree": 0}, "mean_difference": -0.033, "mean_absolute_difference_as_percent_of_the_mean_size": 5.6, "mean_absolute_difference_in_changes_between_members_as_percent_of_their_mean_size": 8.5}, "LDA against r²SCAN+rVV10": {"on_each_member's_sign": {"agree": 2, "disagree": 0}, "on_each_pair's_order": {"agree": 1, "disagree": 0}, "mean_difference": -0.062, "mean_absolute_difference_as_percent_of_the_mean_size": 10.5, "mean_absolute_difference_in_changes_between_members_as_percent_of_their_mean_size": 12.3}, "one-shot HSE06 against r²SCAN+rVV10": {"on_each_member's_sign": {"agree": 2, "disagree": 0}, "on_each_pair's_order": {"agree": 1, "disagree": 0}, "mean_difference": -0.1, "mean_absolute_difference_as_percent_of_the_mean_size": 17.0, "mean_absolute_difference_in_changes_between_members_as_percent_of_their_mean_size": 5.2}}}, {"quantity": "the change in the top's vacuum level over the bottom's, with the dopants in the top layer, in eV", "methods_and_checks": ["Single points, in VASP unless another code is named, on r²SCAN+rVV10 structures that the learned potential PET-MAD searched, at 0 K with static nuclei. One-shot HSE06 is HSE06's energy and levels on r²SCAN+rVV10's orbitals, without self-consistency. Each member is in the lowest form that was found to keep its phase and its dopants' depth, and their sites in those needn't be alike. It hasn't been checked against measurements. A search with twice the effort, from another seed, found a lower form, by over 0.05 eV a cell, in 3 of 35 of the dopants' depths that keep their phase. The largest gain was 1.05 eV a cell, or 70% of their mean solution energy. A doped film often has several nearly tied forms, and which is lowest can change the vacuum's step by 1 eV, or as much as its whole size."], "members": [{"member": "anatase (I4₁/amd), (101)", "r²SCAN+rVV10": 0.16, "r²SCAN": 0.16, "PBEsol": 0.15, "LDA": 0.14}, {"member": "rutile (P4₂/mnm), (110)", "r²SCAN+rVV10": 0.22, "r²SCAN": 0.22, "PBEsol": 0.2, "LDA": 0.19}], "agreement": {"margin": 0.05, "all methods": {"on_each_member's_sign": {"agree": 2, "disagree": 0}, "on_each_pair's_order": {"agree": 0, "disagree": 0, "too_close_to_tell": 1}}, "r²SCAN against r²SCAN+rVV10": {"on_each_member's_sign": {"agree": 2, "disagree": 0}, "on_each_pair's_order": {"agree": 1, "disagree": 0}, "mean_difference": 0.0, "mean_absolute_difference_as_percent_of_the_mean_size": 0.0, "mean_absolute_difference_in_changes_between_members_as_percent_of_their_mean_size": 0.0}, "PBEsol against r²SCAN+rVV10": {"on_each_member's_sign": {"agree": 2, "disagree": 0}, "on_each_pair's_order": {"agree": 0, "disagree": 0, "too_close_to_tell": 1}, "mean_difference": -0.015, "mean_absolute_difference_as_percent_of_the_mean_size": 7.9, "mean_absolute_difference_in_changes_between_members_as_percent_of_their_mean_size": 16.7}, "LDA against r²SCAN+rVV10": {"on_each_member's_sign": {"agree": 2, "disagree": 0}, "on_each_pair's_order": {"agree": 0, "disagree": 0, "too_close_to_tell": 1}, "mean_difference": -0.025, "mean_absolute_difference_as_percent_of_the_mean_size": 13.2, "mean_absolute_difference_in_changes_between_members_as_percent_of_their_mean_size": 16.7}}}]}